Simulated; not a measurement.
{"formula": "TlAuBr2", "space_group": "C2/m", "property": "Mössbauer parameters", "of": {"nucleus": "197Au"}, "method": {"name": "r²SCAN+rVV10", "program": "dft", "known_error": "Those of linear gold(I) were 11 to 38% too small, and those of square-planar gold(III) up to 1.9 mm/s off, most of all where the measured one is near zero."}, "notes": ["Spin–orbit coupling is left out, which can move the gradients at and beside Tl and Au. In our tests it moved some heavy elements' by next to nothing, and Bi's in Bi₂Se₃ by over half.", "The remaining notes are on the crystal's structure and ground state.", "In our tests on compounds of Rh, Ir, Pd, Pt or Au with oxygen or a halogen, the gap in r²SCAN+rVV10 was typically 30 to 50% narrower than HSE06's, which may itself be too wide.", "With spin–orbit coupling a gap in r²SCAN+rVV10 is usually too narrow, so it needn't be nearer the real one than the gap without."], "caution": "The crystal's structure or ground state is in some doubt; see the notes after the results.", "structure": {"cell": {"a": 5.878, "b": 5.895, "c": 7.206, "beta": 107.4}, "sites": [["Tl", "2a", 0, 0, 0], ["Au", "2c", 0, 0, 0.5], ["Br", "4i", 0.3889, 0, 0.7403]], "relaxed_in": "r²SCAN+rVV10", "starting_structure": "a calculated one from the Alexandria database"}, "values": {"sites": {"Au": {"isomer_shift_mm_per_s": null, "quadrupole_splitting_mm_per_s": -3.75, "Vzz_1e21_V_per_m2": -34.5, "asymmetry": 0.38, "Vzz_axis": "towards a neighbouring Br"}}}, "ground_state": {"method": "r²SCAN+rVV10", "program": "dft", "energy_above_hull_meV_per_atom": 82, "magnetic_order": "none"}, "notes_on_the_results": {"notes": ["The parameters are for atoms at rest. Velocities are for the γ ray of 77.3 keV. The splitting has the sign of eQVzz, for the ground level's tabulated quadrupole moment Q of +547 mb (Stone, IAEA, INDC(NDS)-0833, 2021).", "At Au the isomer shift comes out as −0.22 mm/s.", "By Löwdin's projections in the DFT code, Au's d orbitals hold 9.75 electrons, and dxy + dx²−y² − (dxz + dyz)/2 − dz² is +0.20, with z along the axis of Vzz. These counts move charge from anions to cations, so they compare only between sites with like neighbours, and to about 0.03 electron. A positive imbalance makes Vzz more positive, but uneven p orbitals, which aren't counted, often outweigh it.", "The isomer shift is against a source in Pt, from the density at the nucleus by a straight line that is fitted to the measured shifts of 12 sites. It misses those by nearly a fifth of their range, so the shift isn't given as a value.", "The remaining notes are on the crystal's structure and ground state.", "The crystal's relaxation moved far from the starting structure."]}, "run_times": {"this_property": ["r²SCAN+rVV10 single point with electric field gradients (4 atoms, 405 k-points): 25 s on 4 vCPUs (Intel Xeon).", "r²SCAN+rVV10 single point (4 atoms, 405 k-points): 18 s on 4 vCPUs (Intel Xeon).", "Together these used 2.9 vCPU-minutes."]}}